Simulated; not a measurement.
{"formula": "Ga4SnSb2Se", "space_group": "I-42m", "property": "point defect", "of": {"defect": "Ho on Ga's site"}, "method": {"name": "r²SCAN+rVV10 supercell at one k-point, searched from several starting structures in PBEsol, corrected for its size, and set against HSE06's band edges, with the 4f electrons of Ho held in the core, as many as Ho³⁺ has", "program": "VASP 6.6.1, with our DFT code for the band edges and the permittivity, and pydefect 0.10.1 for the correction", "known_error": "This sort of defect wasn't checked systematically, but donors' levels deeper than 0.1 eV were 0.4 eV from measured ones on average, and anion vacancies' 0.6 eV; any level at which the 4f shell of Ho gains or loses an electron is missing, and so is any charge that needs one; formation energies were 0.5 eV off for Schottky and Frenkel pairs, nearly all in halides, and a like calculation of neutral oxygen vacancies was 0.8 eV off."}, "notes": ["The 4f electrons of Ho are held in the core, so any band edge, level or trapping that they would bring is left out.", "The remaining notes are on the crystal's structure and ground state.", "The ground state's two gaps alone don't show whether spin–orbit coupling has inverted the bands.", "With spin–orbit coupling a gap in r²SCAN+rVV10 is usually too narrow, unless the bands are inverted, so it needn't be nearer the real one than the gap without."], "caution": "Some of these results are doubtful; see the notes after them.", "structure": {"cell": {"a": 6.032, "c": 12.081}, "sites": [["Ga", "8i", 0.2473, 0.2473, 0.3778], ["Sn", "2a", 0, 0, 0], ["Sb", "4d", 0, 0.5, 0.25], ["Se", "2b", 0, 0, 0.5]], "relaxed_in": "r²SCAN+rVV10", "starting_structure": "a calculated one from the Alexandria database"}, "values": {"host_band_gap_eV": 0.67, "stable_charges": [0], "transition_levels": [], "formation_energy_with_fermi_level_at_valence_band_top_eV": {"+2": 3.19, "0": 2.86, "-1": 4.18}, "formation_energy_with_fermi_level_in_mid_gap_eV": 2.86, "growth_for_these_energies": {"favours_the_defect": "most", "chemical_potentials_from_elements_at_0_K_eV": {"Ho": -3.45, "Ga": 0.0}, "in_equilibrium_with": ["the phases into which the crystal would decompose, in its place", "elemental Ga", "solid GaSe from the Materials Project", "solid Ho₂Se₃ from the Materials Project"]}}, "ground_state": {"method": "r²SCAN+rVV10", "program": "our DFT code", "energy_above_hull_meV_per_atom": 47, "magnetic_order": "none"}, "notes_on_the_results": {"notes": ["Charges from +2 to −2 were calculated, in a supercell of 48 atoms whose images lie 11.3 Å apart. There, at one mean-value k-point, away from Γ, VASP relaxed 16 defect structures with PBEsol, and then, with r²SCAN+rVV10, the best at each charge that the defect held. A relaxation stops, often at its first step in the second functional, once it is predicted to gain under 4 meV more in the first or 8 meV in the second, and that gain is counted. One that runs out of steps may have up to 50 meV left. The size correction (after Kumagai and Oba) uses a static permittivity of 16.0 to 17.5 by axis, from our DFT code's perturbation theory with r²SCAN. That functional gives this crystal a direct gap of only 0.35 eV, so the permittivity is a rough one, from a coarse k-mesh that avoids the points of high symmetry.", "Aligned by the mean electrostatic potential, HSE06's valence-band top lies 0.12 eV below r²SCAN+rVV10's, and its conduction-band bottom 0.22 eV above r²SCAN+rVV10's, whose gap is 0.34 eV with the supercell's settings. These values leave out spin–orbit coupling, which narrows the ground state's gap by 0.12 eV. Unless it is said below, a deep level stays put while those edges move, so its depth changes by that edge's shift.", "The defect is neutral at every Fermi level, with no level in the gap. No positive state was found to be stable in the gap (though the crossing (+2/0) lies only 0.16 eV inside the valence band).", "At a charge of 0, it has 1 Se at 2.74 Å, 2 Sb at 2.91 Å, 1 Ga at 3.14 Å and 1 Sn at 3.46 Å, where Ga had 1 Se at 2.57 Å, 1 Sn at 2.61 Å and 2 Sb at 2.63 Å, and lies 1.6 Å off the site, and one Sn atom has moved 0.7 Å towards the defect's site.", "At a charge of +2 it or the atoms near it can rearrange, but the best such structure that was found misses being stable by 0.32 eV where it comes nearest: it has 1 Se at 2.74 Å, 2 Sb at 3.09 Å and 1 Sn at 3.12 Å, where Ga had 1 Se at 2.57 Å, 1 Sn at 2.61 Å and 2 Sb at 2.63 Å, and lies 1.3 Å off the site, and one Sb atom has moved 1.2 Å away from the defect's site, and one Sb and one Sn have formed a bond of 3.03 Å.", "These energies put the crystal 47 meV per atom above its competing phases of other formulas, so it is taken as level with them, which narrows the chemical potentials' range or fixes them.", "With the Fermi level at the valence-band top, the formation energy is 5.57 eV at a charge of −2. By these runs that charge is never stable, and in a larger cell the defect may not keep it.", "At a charge of −1, where it isn't stable, the last carriers may be the band's own, which only so small a cell holds near the defect. An electron that might trap itself beside it wasn't sought. Only the nearest neighbours are listed, so longer bonds may be left out.", "The remaining notes are on the crystal's structure and ground state.", "In r²SCAN+rVV10, a gap as narrow as this crystal's is often half the real one, or less."]}, "run_times": {"this_property": ["Our DFT code, r²SCAN single point, 2 runs (8 atoms): 7 s (75 k-points) and 12 s (200 k-points) on 4 vCPUs (AMD EPYC).", "Our DFT code, r²SCAN single point with band energies, 4 runs (8 atoms, 5×5×5 k-mesh): from 6 s (bands at 4 k-points) to 19 s (bands at 70 k-points) on 4 vCPUs, summing to 44 s.", "Our DFT code, HSE06 single point with band energies (8 atoms, 75 k-points, bands at 2 k-points): 41 s on 16 vCPUs (AMD EPYC).", "Our DFT code, r²SCAN DFPT permittivity and Born charges with their ground state (8 atoms, 75 k-points): 9.6 min on 4 vCPUs (AMD EPYC 9R45).", "Our DFT code, r²SCAN DFPT Γ-point phonons with their ground state (8 atoms, 75 k-points): 12 min on 16 vCPUs (AMD EPYC).", "pydefect, finite-size charge corrections, 18 runs: 2 to 4 s each on 4 vCPUs, summing to 44 s.", "Its runs, timed or not, include those on the perfect crystal, and any on an element, but not those behind its hull of competing phases."]}}